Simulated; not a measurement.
{"formula": "K2Te3", "space_group": "Pnma", "property": "point defect", "of": {"defect": "As on Te's site", "site": ["Te", "4c", 0.3767, 0.25, 0.1882]}, "method": {"name": "r²SCAN+rVV10 supercell at one k-point, searched from several starting structures in PBEsol, corrected for its size, and set against HSE06's band edges", "program": "VASP 6.6.1, with our DFT code for the band edges and the permittivity, and pydefect 0.10.1 for the correction", "known_error": "Twenty-four acceptors' levels were 0.26 eV from measured ones on average, and mostly too deep; formation energies were 0.5 eV off for Schottky and Frenkel pairs, nearly all in halides, and a like calculation of neutral oxygen vacancies was 0.8 eV off."}, "notes": ["Only the nearest neighbours are listed, so longer bonds may be left out.", "The remaining notes are on the crystal's structure and ground state.", "Without spin–orbit coupling, a narrow gap in r²SCAN+rVV10 of a compound of Sb, Te, Hg or Tl can be too wide as well as too narrow."], "caution": "Some of these results are doubtful; see the notes after them.", "structure": {"cell": {"a": 15.983, "b": 10.077, "c": 4.569}, "sites": [["K", "8d", 0.1232, 0.0296, 0.2199], ["Te", "4c", 0.0169, 0.25, 0.696], ["Te", "4c", 0.2392, 0.25, 0.7915], ["Te", "4c", 0.3767, 0.25, 0.1882]], "relaxed_in": "r²SCAN+rVV10", "starting_structure": "a measured one from the Crystallography Open Database"}, "values": {"host_band_gap_eV": 1.26, "stable_charges": [0, -1], "further_charges_may_be_stable": true, "transition_levels": [{"charges": "0/-1", "above_valence_band_eV": 0.93, "below_conduction_band_eV": 0.33}], "formation_energy_with_fermi_level_at_valence_band_top_eV": {"0": 0.48, "-1": 1.41}, "formation_energy_with_fermi_level_in_mid_gap_eV": 0.48, "growth_for_these_energies": {"favours_the_defect": "most", "chemical_potentials_from_elements_at_0_K_eV": {"As": -0.01, "Te": -0.21}, "in_equilibrium_with": ["solid K₂AsTe₂ from the Materials Project"]}, "unpaired_electrons": {"0": 1, "-1": 0}, "capture_of_a_carrier": {"charge_before": -1, "captures": "hole", "zero_phonon_line_eV": 0.93, "relaxation_energy_eV": 0.25, "mean_phonon_energy_meV": 15, "huang_rhys_factor": 16.3, "classical_barrier_to_nonradiative_capture_eV": 0.47, "emission_peak_if_radiative_eV": 0.68, "emission_width_at_300_K_eV": 0.27}}, "ground_state": {"method": "r²SCAN+rVV10", "program": "our DFT code", "energy_above_hull_meV_per_atom": 0, "magnetic_order": "none"}, "notes_on_the_results": {"notes": ["Charges from +1 to −1 were calculated, in a supercell of 60 atoms whose images lie 10.1 Å apart. There, at one mean-value k-point, away from Γ, VASP relaxed eleven defect structures with PBEsol, and then, with r²SCAN+rVV10, the best at each charge that the defect held. A relaxation stops, often at its first step in the second functional, once it is predicted to gain under 4 meV more in the first or 8 meV in the second, and that gain is counted. One that runs out of steps may have up to 50 meV left. The size correction (after Kumagai and Oba) uses a static permittivity of 5 to 20 by axis. Of three sites it is on the one that is lowest at a charge of −1, by 0.29 and 0.30 eV in PBEsol. Its other charges were started only there, and on another site its levels may differ.", "Aligned by the mean electrostatic potential, HSE06's valence-band top lies 0.29 eV below r²SCAN+rVV10's, and its conduction-band bottom 0.17 eV above r²SCAN+rVV10's, whose gap is 0.80 eV with the supercell's settings. These values leave out spin–orbit coupling, which narrows the ground state's gap by 0.02 eV. Unless it is said below, a deep level stays put while those edges move, so its depth changes by that edge's shift.", "At a charge of −1, it has 2 Te at 2.71 Å, where Te had 2 Te at 2.85 Å. At a charge of 0, with one unpaired electron and 54% of the atoms' spin on one As, it has 2 Te at 2.62 Å, where Te had 2 Te at 2.85 Å. At a charge of +1, it has 2 Te at 2.60 Å, where Te had 2 Te at 2.85 Å.", "At a charge of −1 the defect can capture a hole from the valence-band top, which frees 0.93 eV. The atoms then move, by 2.8 amu^½ Å in mass-weighted distance, and give 0.25 eV to phonons, so the emission peaks at 0.68 eV. Of that relaxation, 0.09 eV is the correction for the cell's size, mostly for the ions' polarisation beyond it. The motion and its forces are only those within the cell. By the forces that set off that motion, the phonons' mean energy is 15 meV, and so the Huang–Rhys factor is 16. That makes the band 0.14 eV wide at half its height in the cold, and 0.27 eV at 300 K. The two states' parabolas cross 0.47 eV up, which is the classical barrier to capture without light. Any error in HSE06's gap passes into these energies. Stiff modes rule the phonons' mean energy, so the Huang–Rhys factor is a lower bound. In our tests in GaN, this method's emission peaks were 0.15 to 0.9 eV too low.", "The energy at a charge of +1 turns on whether one of its orbitals shifts with a band edge from r²SCAN to HSE06, so neither that nor its levels are settled. Whether a charge more positive than 0 is stable isn't known, since that turns on an energy that this method can't give.", "These numbers aren't settled, and are only for information. With the Fermi level at the valence-band top, the formation energy came out at 0.35 eV at a charge of +1. Counted from the valence-band top, the runs put the level (+1/0) at 0.13 eV.", "The remaining notes are on the crystal's structure and ground state.", "Learned potentials relaxed some other structures of this formula and put them higher, and DFT didn't calculate them, so one may still be lower."]}, "run_times": {"this_property": ["Our DFT code, r²SCAN single point, 2 runs (20 atoms): 26 s (60 k-points) and 32 s (16 k-points) on 4 vCPUs.", "Our DFT code, r²SCAN single point with band energies, 2 runs (20 atoms, 36 k-points): 34 s (bands at 26 k-points) and 93 s (bands at 73 k-points) on 4 vCPUs (Intel Xeon 6975P-C).", "Our DFT code, HSE06 single point with band energies (20 atoms, 20 k-points, bands at 4 k-points): 6.3 min on 32 vCPUs (Intel Xeon).", "Our DFT code, r²SCAN single point with band energies (20 atoms, 32 k-points, bands at 4 k-points): 49 s on 4 vCPUs (Intel Xeon Platinum 8488C).", "Our DFT code, r²SCAN DFPT Γ-point phonons, permittivity and Born charges with their ground state (20 atoms, 36 k-points, 312-point k-mesh for the density and further k-points of its own for the field's response): 23 s on one H100 GPU.", "pydefect, finite-size charge corrections, 11 runs: 2 to 4 s each on 4 vCPUs (AMD EPYC), summing to 33 s.", "Its runs, timed or not, include those on the perfect crystal, and any on an element, but not those behind its hull of competing phases."]}}